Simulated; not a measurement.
{"formula": "Sc3Ru2PtGa3", "space_group": "P-62m", "property": "plasma frequency and Fermi velocity", "method": {"name": "r²SCAN", "program": "The DFT code and BoltzTraP2 26.3.1", "known_error": "In our tests on 28 metals, its plasma frequencies missed the measured ones by 13% in the median and were mostly too high, most of all in the magnets Fe and FeSn, at 1.7 and 2.6 times the measured."}, "notes": ["BoltzTraP2 interpolated the bands from 294 irreducible k-points. The sums over the Fermi surface are at 300 K, without spin–orbit coupling. The plasma frequency is Drude's, unscreened. All electrons are taken to have one mean free path λ, which isn't calculated. Correlations that make electrons heavier are left out."], "values": {"plasma_frequency_eV": 3.6, "rms_fermi_velocity_1e5_m_per_s": 3.73, "resistivity_times_mean_free_path_1e-16_ohm_m2": 16.0, "lowest_plasma_frequency_eV": 2.75, "highest_plasma_frequency_eV": 4.88, "resistivity_times_mean_free_path_along_best_axis_1e-16_ohm_m2": 9.05, "resistivity_times_mean_free_path_along_worst_axis_1e-16_ohm_m2": 26.1}, "structure": {"cell": {"a": 7.093, "c": 3.486}, "sites": [["Sc", "3f", 0.3981, 0, 0], ["Ru", "2d", "1/3", "2/3", 0.5], ["Pt", "1a", 0, 0, 0], ["Ga", "3g", 0.727, 0, 0.5]], "relaxed_in": "r²SCAN", "starting_structure": "a calculated one from the Open Quantum Materials Database"}, "ground_state": {"method": "r²SCAN", "program": "dft", "energy_above_hull_meV_per_atom": 76, "magnetic_order": "none"}, "notes_on_the_results": {"notes": ["The plasma frequency is 2.75 eV in the ab plane and 4.88 along c, with a root mean square of 3.60. On their own k-mesh, these sums have 0.60 states per eV and atom at the Fermi level.", "The resistivity times λ is 26.1 × 10⁻¹⁶ Ω m² in the ab plane and 9.05 along c, with a harmonic mean of 16.0."]}, "run_times": {"this_property": ["r²SCAN single point with band energies (9 atoms, 396 k-points, bands at 56 k-points): 19 s on 4 vCPUs (AMD EPYC).", "r²SCAN single point with band energies, 4 runs (9 atoms, 396 k-points): from 12 s (bands at 140 k-points) to 25 s (bands at 320 k-points) on 16 vCPUs (AMD EPYC), summing to 70 s.", "BoltzTraP2, band interpolation and Boltzmann transport, 3 runs (9 atoms, 5 bands): from 3 s (140 irreducible k-points) to 4 s (294 irreducible k-points) on 4 vCPUs (AMD EPYC), summing to 11 s.", "Together these used 21 vCPU-minutes."]}}